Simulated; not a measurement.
{"material": "A free film of rock salt (Fm-3m) ZnO with (100) faces, 8 layers of cations thick, at its crystal's own lattice, bare", "series": ["A free film of a compound in the phase rock salt (Fm-3m) with (100) faces, 8 layers of cations thick, at its crystal's own lattice, bare. What changes is the compound.", "A free film of ZnO, about 1.5 nm thick, at its crystal's own lattice, bare. What changes is the phase and its face.", "A free film of rock salt (Fm-3m) ZnO with (100) faces, at its crystal's own lattice, bare. What changes is the thickness."], "method": "Plane-wave PAW DFT in VASP 6.6.1, with static nuclei and a 600 eV cutoff, on a neutral periodic film of Zn8O8 with 14 Å of vacuum and a dipole correction. It was cut from the crystal's r²SCAN+rVV10 structure (indexed on a cell of 4.259, 4.259 and 4.259 Å at 90.0°, 90.0° and 90.0°), with a face of 3.012 × 3.012 Å at 90.0°. Energies are on a 3×6 k-mesh that is shifted off Γ. Levels are on a 6×6 one with Γ, which can miss a band's edge, and so are HSE06's energies, as differences from r²SCAN+rVV10's. One-shot HSE06 is HSE06's energy and levels on r²SCAN+rVV10's orbitals, without self-consistency. There is no vibrational energy, substrate or electrode. The learned potential PET-MAD, with an electrostatic term of ours, relaxed 114 arrangements of a face on 1 cut between the layers of cations, with the inside held, and then 10 whole films. With its steps, r²SCAN+rVV10 relaxed 1 structure. No larger cell was searched, and no other phase unless the film fell into it. Every atom was free, with no symmetry. The other functionals' values are single points on that structure and on its crystal's. By our own marks, a film keeps its phase if at most a twentieth of its middle layers' bonds break, as few are new, and as vectors they lie within 0.35 Å of the crystal's on average. A bond that moves by over 1.2 Å counts as broken.", "known_errors": ["r²SCAN+rVV10's bare surface energies, as means over Wulff shapes, against 17 measured on oxides, nearly all by calorimetry on powders: 28% off on average (our mark is 25%), and 7 are too large in size; the changes between them are 79% off (mark 50%), and 37 of 49 go the right way. This missed our marks. The measurements disagree too: monoclinic ZrO2 has 3.45 J/m² by its heat of solution (Radha et al., 2009), and 1.93 by that of adsorbing water (Drazin and Castro, 2015).", "r²SCAN+rVV10's shifts of the outer atoms, against 18 from diffraction on TiO2, Al2O3, MgO and ZnO: 64% off on average (our mark is 40%), and 12 are too large in size; 16 of 18 have the right sign. This missed our marks.", "The crystals' ionisation energies in HSE06, one-shot or self-consistent, against 9 from photoemission on oxides and GaN: 7% off on average (our mark is 10%), and 3 are too large in size; the changes between them are 71% off (mark 50%), and 24 of 27 go the right way. This missed our marks.", "A search with twice the effort, from another seed, found a lower form, by over 0.02 J/m², in 0 of 40 bare films that keep their phase. The largest gain was 0.00 J/m², or 0% of their mean surface energy.", "The records give the forms so found, but a film with no such start may have missed as much.", "In PBEsol, Quantum ESPRESSO's energies for each area differ from VASP's by 1.1% on average, in 82 of our bare films.", "On average over the 27 of our bare ZnO films that had both, one-shot HSE06 differs from self-consistent HSE06 by 0.4% in the energy for each area, +0.32 eV (+5.0%) in the ionisation energy and +0.09 eV (+3.4%) in the gap."], "thickness_at_the_crystal's_density_nm": 1.7, "r²SCAN+rVV10_phase": "Of the 36 bonds that its middle has as cut, it has broken 0, and it has made 0 new. As vectors they lie 0.01 Å from the crystal's. The coordination there is 6.0. So it keeps its phase.", "energies": {"about": "The film's energy over that of its crystal, for the area of its two faces, so it's their mean.", "surface_energy_J_per_m2": {"r²SCAN+rVV10": 1.083, "r²SCAN": 0.823, "PBEsol": 0.736, "LDA": 0.968, "one-shot HSE06": 0.656, "spread_as_percent_of_the_main_value": 39}, "the_compound's_usual_phase": "wurtzite (P6₃mc)", "the_film's_energy_over_that_phase's_crystal_meV_per_cation": {"r²SCAN+rVV10": 301.3, "r²SCAN": 319.9, "PBEsol": 330.7, "LDA": 353.6, "one-shot HSE06": 349.6}, "its_own_crystal's_part_of_that_meV_per_cation": {"r²SCAN+rVV10": 148.0, "r²SCAN": 203.3, "PBEsol": 226.5, "LDA": 216.6, "one-shot HSE06": 256.7}}, "r²SCAN+rVV10_stress": {"about": "The film's stress beyond its crystal's, as the mean of its two faces. It's positive where a face would shrink, and x is along the cell's first axis.", "surface_stress_N_per_m": {"xx": 4.28, "yy": 4.27, "xy": 0.01}}, "levels_eV": {"the_top's_vacuum_over_the_bottom's": {"r²SCAN+rVV10": 0.0, "r²SCAN": 0.0, "PBEsol": 0.0, "LDA": 0.0}, "about_the_edges": "Against the vacuum beside each face. The film's own edges are its last filled and first empty levels, wherever in the film they lie. The crystal's edges are those of the bulk, placed by the mean potential at the middle layers' cations, so they leave out surface states and confinement.", "the_film's_own_edges": {"r²SCAN+rVV10": {"top": {"ionisation_energy": 5.26, "electron_affinity": 3.86}, "bottom": {"ionisation_energy": 5.26, "electron_affinity": 3.86}, "gap": 1.4}, "one-shot HSE06": {"top": {"ionisation_energy": 6.2, "electron_affinity": 3.63}, "bottom": {"ionisation_energy": 6.2, "electron_affinity": 3.64}, "gap": 2.57}}, "the_crystal's_edges": {"r²SCAN+rVV10": {"top": {"ionisation_energy": 5.31, "electron_affinity": 3.75}, "bottom": {"ionisation_energy": 5.31, "electron_affinity": 3.76}, "gap": 1.56}, "one-shot HSE06": {"top": {"ionisation_energy": 6.32, "electron_affinity": 3.54}, "bottom": {"ionisation_energy": 6.33, "electron_affinity": 3.55}, "gap": 2.78}}}, "r²SCAN+rVV10_structure": {"about": "Coordinations are Hoppe's effective ones, with their weighted bond lengths. An anion's charge is Bader's, with its hydrogens'. A face's anions are those down to 1.2 Å under its outer layer of cations.", "space_group_within_0.05_A": "P4/nmm", "its_cut_leaves_two_like_faces": true, "the_crystal": {"coordination": 6.0, "bond_A": 2.13, "bader_charge_e": 1.32, "anions": ["1 O on 6 cations at 2.13 Å, -1.32 e"]}, "layers_of_cations_from_the_top": {"coordination": [5.0, 6.0, 6.0, 6.0, 6.0, 6.0, 6.0, 5.0], "bond_A": [2.125, 2.132, 2.129, 2.13, 2.13, 2.129, 2.132, 2.125], "bader_charge_e": [1.3, 1.31, 1.32, 1.32, 1.32, 1.32, 1.31, 1.3]}, "spacings_between_them_A": [2.09, 2.143, 2.126, 2.13, 2.127, 2.143, 2.09], "their_changes_from_the_crystal's_percent": [-1.8, 0.6, -0.2, 0.0, -0.1, 0.6, -1.9], "each_face's_anions_and_any_foreign_ones_inside": {"top": ["1 O on 5 cations at 2.13 Å, -1.29 e"], "bottom": ["1 O on 5 cations at 2.13 Å, -1.29 e"]}, "cell_A": [[3.012, 0.0, 0.0], [0.0, 3.012, 0.0], [0.0, 0.0, 28.9]], "fractional_positions": {"O": "0.5048 0.4974 0.7586; 0.0044 0.9973 0.6841; 0.5036 0.4971 0.6106; 0.0026 0.9968 0.5368; 0.5016 0.4964 0.4632; 0.0007 0.9961 0.3894; 0.5001 0.4957 0.3159; 0.9998 0.9956 0.2414", "Zn": "0.0046 0.9981 0.7569; 0.5041 0.4979 0.6846; 0.0032 0.9977 0.6104; 0.5022 0.4973 0.5369; 0.0012 0.9970 0.4632; 0.5002 0.4967 0.3896; 0.9996 0.9963 0.3154; 0.4993 0.4963 0.2431"}}, "run_times": ["a crystal's r²SCAN+rVV10 relaxation in VASP, with steps from PET-MAD, 2 runs (2 to 4 atoms): 198 to 283 s each on 8 vCPUs (AMD EPYC).", "a search of the faces with the learned potential PET-MAD, 2 runs (16 atoms): 42 to 49 s each on 16 vCPUs (AMD EPYC).", "a film's r²SCAN+rVV10 relaxation in VASP, with steps from PET-MAD (16 atoms): 445 s on 16 vCPUs (Intel Xeon).", "a film's single points in VASP, in r²SCAN+rVV10, r²SCAN, PBEsol and the LDA, with Bader's charges by critic2 (16 atoms): 286 s on 16 vCPUs (Intel Xeon).", "a film's one-shot HSE06 single point in VASP, after one in r²SCAN+rVV10 (16 atoms): 379 s on 16 vCPUs (Intel Xeon).", "a crystal's single points in VASP, in r²SCAN+rVV10, r²SCAN, PBEsol and the LDA, with Bader's charges by critic2, 3 runs (2 to 4 atoms): 72 to 258 s each on 8 vCPUs (AMD EPYC).", "a crystal's one-shot HSE06 single point in VASP, after one in r²SCAN+rVV10, 3 runs (2 to 4 atoms): 159 to 370 s each on 8 vCPUs (AMD EPYC)."]}